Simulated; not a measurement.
{"film": "amorphous Ga–Zn oxide (Ga:Zn = 1:5)", "defect": "an oxygen vacancy", "method": "Plane-wave PAW DFT in VASP 6.6.1, with the potentials In_d, Ga_d_GW, Zn, O and H, at 450 eV, in a periodic amorphous cell of about 72 metal atoms, made self-consistent at the one k-point (¼, ¼, ¼). Each run begins with a rough one in PBEsol, which in a charged cell gives a BRMIX warning, as it starts from neutral atoms. Every run is a single point at a structure that r²SCAN relaxed in our DFT code, in a cell that a learned potential had quenched. A defect's structure is a minimum from a search about one site. It needn't be the lowest there, nor its charge the stable one. The cell has one defect for about 100 O, and a uniform background cancels any charge. Its O are matched to the perfect film's by the least movement, which also names any vacant site, and a distance from the defect is from the nearest of that site and its H. r²SCAN and LAK are meta-GGAs, and HSE06 is a screened hybrid. A shift is a core electron's binding energy, as XPS sees it, less its element's mean in the perfect cell. An initial-state shift has no hole, and is that of the depth of r²SCAN's 1s level, for the metals too. A shift with the hole comes from the cost in total energy of taking an electron from one atom's O 1s, In 3d, Ga 2p or Zn 2p shell and out of the cell, while the valence electrons relax, without spin, and the atoms and the other core electrons are held. That cost less the 1s level's depth is set against its mean over eight O, or two atoms of that metal, drawn at random from the perfect cell, and the difference is added to the initial-state shift. A defect's cell is aligned with the perfect one on the levels of the half of the atoms that lie furthest from the defect. The atoms described are any hydroxyl's O, the nearest metal to any H on metal and, where electrons are trapped, the nearby metal or pair of metals whose spheres gain most s electrons in r²SCAN. Beside an H, those must also match the metals that hold the electrons in our DFT code. If that leaves no O or no metal, the most changed one is added, which is that within 4 Å whose 1s level the defect moves most, up or down. In, Ga and Zn count as bonded to O within 2.65, 2.35 and 2.5 Å, and to H within 2.45, 2.2 and 2.25, and H to O within 1.3.", "film's_making": "The film is modelled by 7 cubic, periodic and stoichiometric cells of 150 atoms, with no surface and no hydrogen of their own. A learned potential cooled each from a melt, at 30 K/ps from 1,900 to 700 K, at no pressure. Most compositions were cooled more slowly, but those like this one then tend to crystallise. 1 more of this film's cells was dropped for beginning to crystallise. r²SCAN relaxed the cells to zero pressure, though a cube keeps a shear stress of about 1 GPa, and aged them: it put a vacancy (neutral, and +2) or a proton at each O, or a hydride beside each metal atom, relaxed, undid that and relaxed again, and kept any form that was over 0.04 eV lower with no O–O or metal–metal bond. A wider search can still find lower ones. A sputtered or ALD film isn't made so, and its structure may differ.", "known_errors": "An initial-state shift can have the wrong sign beside a defect: in our first 450 or so defects, r²SCAN's hole added 0.4 to 1.0 eV at a hydroxyl, and took 0.3 to 1.0 eV from a metal with trapped electrons, 0.2 ± 0.1 from a hydride's metal and 0.1 ± 0.2 from an O beside a vacancy. Beside a charged defect that was alone, with no free carriers, the shifts would be roughly 0.2 eV higher for each positive charge and lower for each negative one, which can be 100% of them, and that isn't added. The few drawn atoms leave the zero of the shifts with a hole unsure by about 0.04 eV, or 8% of a shift of 0.5 eV. In five defects' cells, a cutoff of 600 eV or four k-points moved r²SCAN's shifts by at most 0.01 eV, or 2% of their mean size. Between gases, such shifts were within about 5% of those of PySCF with all electrons, though each metal had only two or three gases. No larger cell was tried, and no second code has repeated a film.", "lab_check": "Against hydroxyls' measured O 1s shifts in eight crystalline hydroxides and oxyhydroxides, r²SCAN's were 14% (0.16 eV) off on average, mostly too small, which passes our bar of 25%. LAK's and HSE06's were 12% off. In amorphous InGaZnO₄, ZnGa₂O₄ and ZnAl₂O₄, seven separations of O 1s from a metal's line, less the same in that metal's own oxide, were 92% (0.23 eV) off in r²SCAN, which misses that bar, though the sources themselves scatter by 0.1 to 0.3 eV. The shifts of metal–metal bonds in GaSe and InSe had the right sign and were 33% too small, but are too few for a test. No shift at a vacancy or a hydride was checked.", "series": "XPS shifts: oxygen vacancies in amorphous Ga–Zn oxide (Ga:Zn = 1:5)", "cell": {"name": "cell 5, site 116", "atoms_with_no_defect": "Ga12 Zn60 O78", "side_Å": 12.34, "film's_density_g/cm³": 5.27}, "charge": "0", "metals_about_the_vacant_site_in_the_perfect_film": "GaZn3", "atoms_within_4_Å_of_the_defect_or_described_below,_by_their_numbers_in_this_cell,_xyz_in_Å": "the vacant site: 0.00 0.00 0.00; Zn 49: 1.25 -0.59 -0.25; Zn 68: -0.32 1.68 -0.64; Zn 21: 0.17 0.84 1.65; O 141: 0.91 -2.55 0.27; O 126: -1.74 0.95 2.13; O 96: 1.65 -1.12 -2.14; O 146: 0.21 2.83 0.91; Ga 1: -0.86 -2.91 0.05; O 136: 1.42 -0.25 2.73; O 108: -0.16 1.87 -2.56; O 122: -1.59 -2.30 -1.55; O 78: -1.85 -2.22 1.41; O 114: 3.20 -0.37 0.54; O 98: -2.25 2.45 -0.61; Zn 60: -0.24 -1.84 -2.86; Zn 25: -2.89 -0.61 1.75; Zn 24: 1.08 0.51 -3.25; Zn 28: -2.46 2.66 1.36; Zn 34: -3.59 1.13 -1.06; Zn 23: -3.38 -1.53 -1.32; Zn 66: -1.78 0.99 -3.38; Zn 18: 1.30 -3.10 2.10; Zn 57: 3.57 1.54 0.81", "about_this_form": ["In r²SCAN this form's highest filled level lies 0.3 to 0.7 eV under the conduction edge. ", "The film doesn't go back once this defect is undone, so its changes include a lasting rearrangement."], "atoms": [{"line": "O 1s of atom 78", "is": "the most changed O within 4 Å", "neighbours_(and_how_many_O_each_metal_has)": "Ga at 1.81 Å (4 O), Zn at 1.95 Å (4 O), Zn at 1.95 Å (4 O)", "from_the_defect_Å": 3.22, "in_the_perfect_film": "Ga at 1.82 Å (4 O), Zn at 1.99 Å (4 O), Zn at 2.07 Å (4 O), Zn at 2.10 Å (4 O)", "moved_from_there_Å": 0.08, "initial-state_shift_in_r²SCAN_eV": -0.48, "of_which_the_change_from_the_perfect_film_eV": -0.82, "shift_with_the_hole_eV": {"r²SCAN": -0.43, "LAK": -0.4, "HSE06": -0.46}}, {"line": "Zn 2p of atom 21", "is": "a metal with a share of the trapped electrons", "neighbours": "O at 1.97, 1.98 and 2.12 Å; nearest metal Zn at 2.49 Å", "from_the_defect_Å": 1.86, "in_the_perfect_film": "O at 1.98, 2.00, 2.00, 2.12 and 2.31 Å; nearest metal Zn at 2.78 Å", "moved_from_there_Å": 0.26, "s_electrons_gained_in_r²SCAN": 0.06, "initial-state_shift_in_r²SCAN_eV": 0.42, "of_which_the_change_from_the_perfect_film_eV": 0.78, "shift_with_the_hole_eV": {"r²SCAN": -0.14, "LAK": -0.16, "HSE06": -0.23}}, {"line": "Zn 2p of atom 49", "is": "a metal with a share of the trapped electrons", "neighbours": "O at 2.00, 2.05 and 2.12 Å; nearest metal Zn at 2.61 Å", "from_the_defect_Å": 1.41, "in_the_perfect_film": "O at 1.90, 1.93, 2.01 and 2.03 Å; nearest metal Ga at 2.63 Å", "moved_from_there_Å": 0.62, "s_electrons_gained_in_r²SCAN": 0.05, "initial-state_shift_in_r²SCAN_eV": 0.47, "of_which_the_change_from_the_perfect_film_eV": 0.45, "shift_with_the_hole_eV": {"r²SCAN": -0.19, "LAK": -0.21, "HSE06": -0.28}}], "other_atoms_within_4_Å": {"columns": "the atom (and its neighbours), its distance from the defect in Å, its initial-state shift in r²SCAN, and the change in that from the perfect film, in eV", "rows": ["Zn 68 (3 O, was 4 O) 1.83 0.41 0.64", "O 141 (GaZn2) 2.72 -0.06 0.26", "O 126 (Zn4) 2.91 -0.40 0.04", "O 96 (GaZn3) 2.92 0.04 -0.15", "O 146 (GaZn2) 2.98 -0.47 -0.08", "Ga 1 (4 O) 3.03 0.14 0.10", "O 136 (GaZn2) 3.09 -0.20 0.10", "O 108 (Zn4) 3.17 -0.04 -0.07", "O 122 (GaZn3) 3.19 0.34 -0.30", "O 114 (GaZn3) 3.27 0.40 -0.22", "O 98 (Zn4) 3.38 0.05 -0.02", "Zn 60 (4 O) 3.41 0.12 -0.16", "Zn 25 (4 O) 3.43 -0.39 -0.23", "Zn 24 (4 O) 3.46 -0.05 -0.09", "Zn 28 (4 O) 3.87 -0.59 0.03", "Zn 34 (4 O) 3.92 -0.20 -0.16", "Zn 23 (4 O) 3.94 0.15 -0.15", "Zn 66 (4 O) 3.95 0.00 -0.15", "Zn 18 (4 O) 3.97 -0.28 0.25", "Zn 57 (4 O) 3.97 0.38 0.03"]}, "initial-state_shifts_in_r²SCAN_of_the_cell's_77_O": {"mean_change_from_the_perfect_film_of_the_10_within_4_Å_eV": -0.13, "greatest_eV": {"here": 0.96, "at_the_same_sites_in_the_perfect_film": 0.86}, "number_over_+0.8_eV": {"here": 3, "at_the_same_sites_in_the_perfect_film": 2}}, "mean_seconds_for_one_hole_on_16_vCPUs,_with_the_last_two_starting_from_r²SCAN's_orbitals": {"the start in PBEsol": 181, "r²SCAN": 232, "LAK": 267, "HSE06": 2271}, "run_times": ["r²SCAN ground state, with core levels and field gradients, in VASP, 2 runs (149 to 150 atoms): 395 to 533 s each on 16 vCPUs (AMD EPYC).", "single points with a core hole in r²SCAN, then LAK, then HSE06, in VASP, 3 runs (149 atoms): 2,241 to 3,321 s each on 16 vCPUs (AMD EPYC, Intel Xeon).", "LAK ground state, with core levels and field gradients, in VASP (149 atoms): 390 s on 16 vCPUs (Intel Xeon).", "HSE06 ground state, with core levels and field gradients, in VASP (149 atoms): 1,847 s on 16 vCPUs (Intel Xeon)."]}